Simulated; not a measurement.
{"property": "adsorption energy", "adsorbate": "TiBr4", "adsorbate_name": "titanium tetrabromide", "adsorbate_formula": "Br4Ti", "surface": "amorphous SiO₂ with 4.1 OH per nm²", "series": ["Adsorption of compounds of Ti on amorphous SiO₂ with 4.1 OH per nm², changing the ligands", "Adsorption of TiBr4 on hydroxylated SiO₂, changing its form and face", "Adsorption of TiBr4 on the metals, nitrides and oxides that meet in selective deposition, changing the surface"], "definition": "The energy of the slab with one adsorbate, less those of the relaxed clean slab and the free adsorbate, so that a negative one means binding. It has no zero-point, thermal or spin–orbit term.", "method": "Plane-wave PAW DFT, with a dipole correction and Gaussian smearing of 0.01 eV, extrapolated to none. r²SCAN+rVV10 relaxed the slabs at a cutoff of 570 eV with the Γ point. rev-vdW-DF2, RPBE-D3, HSE06-D3 and ωB97M-V are self-consistent single points on those structures, at 510 eV (570 for ωB97M-V). D3 is the dftd3 library's, with zero damping for RPBE and Becke–Johnson damping for HSE06. The free adsorbate is in a box, at Γ. The DFT code's cutoffs are the middle of a smooth edge, and its single points have its search for lower electronic states. The slab's runs have no spin, and that with the adsorbate was tested for a magnetic state.", "slab": "The slab was cut from a glass that the learned potential PET-MAD-S 1.6 quenched from the melt, and that r²SCAN+rVV10 relaxed to zero stress. Its lower part is held, and the cut bonds there are capped with H or OH. That potential chose which silanols to condense, and annealed the top, and r²SCAN+rVV10 then chose among several forms. Its cell has 60 O, 29 Si and 12 H, and one adsorbate on one side, which is 0.69 per nm².", "search": "The learned potential PET-MAD with D3 and another learned potential proposed poses from 208 starts and 48 further moves. DFT took a few steps in 10 trials, and went on to relax 4. The search was for the whole molecule, and didn't look for its reactions, whose products may lie much lower. Starts were put in contact, so a barrier may lie between the gas and a structure here.", "known_errors": "Against 14 measured energies of small molecules on hydroxylated silica, r²SCAN+rVV10 failed our check. It missed them by 0.51 eV on average (95% of their mean), mostly binding too strongly, and changes between like cases by 0.30 eV (326%). The other methods' errors in the energies were 83% in rev-vdW-DF2, 78% in RPBE-D3, 101% in HSE06-D3 and 93% in ωB97M-V. All but one of those cases set a powder against the best site of a small patch of glass, which has deep hollows and strained Si. They leave out additions across a Si–O bond, by a rule made after the first results. On quartz, the one crystal, r²SCAN+rVV10's error was 5%. None of those adsorbates had Br or Ti. In 76 adsorptions of molecules on silicon and, less often, its oxide and nitride, mostly weak ones, the mean differences from our values corrected to CCSD(T) were 8% (0.05 eV) for r²SCAN+rVV10, 10% for rev-vdW-DF2, 12% for ωB97M-V, 15% for RPBE-D3 and 17% for HSE06-D3. In 70 random cases, two searches that were at least as thorough as this one differed by over 0.05 eV in five (by up to 1.2 eV, or about 50%), and in a sixth only one of them found a minimum with the molecule whole. So a lower structure is missed in a few per cent or more. In 25 cases, 1.3 to 2 times the area moved the energy by 0.02 eV on average (1%), and 0.19 at most. In 27 cases on nine crystalline faces, a slab half as thick again moved it by 0.01 eV on average (1%) and 0.08 at most, but on rutile TiO₂(110) the thickness moved it by up to 0.3 eV (12%). ", "notes": ["This is one patch of 1.5 nm² of one glass, whose sites differ from each other and from other patches'. It has strained small rings, and hollows about 5 Å deep.", "The energies here count from a higher, metastable form."], "adsorption_energy_eV": {"r²SCAN+rVV10": -0.71, "rev-vdW-DF2": -0.62, "RPBE-D3": -0.72, "HSE06-D3": -1.0, "ωB97M-V": -0.77}, "agreement": "The 5 functionals agree on the sign. They span 0.38 eV, or 54% of r²SCAN+rVV10's value.", "log10_of_the_desorption_rate_per_s": {"about": "Only an estimate, which takes the binding energy for the barrier. Its prefactor of 1e16 per second is assumed, and could be off by two or three powers of ten. Each 0.1 eV of error in the energy is about another, and r²SCAN+rVV10 mostly binds too strongly, so the true rate is probably higher, and may lie outside the range. A reaction may come first.", "150 °C": {"r²SCAN+rVV10": 8, "range_over_the_functionals": [4, 9]}, "300 °C": {"r²SCAN+rVV10": 10, "range_over_the_functionals": [7, 11]}}, "in_r²SCAN+rVV10": {"geometry": {"about": "A bond here is a distance within 0.4 Å of the sum of two covalent radii, or 0.3 Å with H.", "binding": "No atom of it is within bonding distance of the surface. It accepts 1 hydrogen bond.", "hydrogen_bonds_ang": [{"surface O–H···Br": 2.48}], "height_of_its_lowest_Br_over_the_outermost_O_ang": -1.66, "its_most_changed_bonds_free_and_adsorbed_ang": {"Br–Ti": [[2.32, 2.357], [2.321, 2.304], [2.321, 2.311], [2.32, 2.318]]}, "largest_move_in_the_slab_but_for_H_ang": {"O": 0.25}, "shortest_distance_to_its_periodic_images_ang": 8.93}, "parts_of_the_energy_eV": {"straining_the_slab": 0.04, "straining_the_adsorbate": 0.01, "joining_the_two_in_those_shapes": -0.76}, "rVV10's_term_within_the_whole_eV": -0.48, "bader_charges_e": {"net_on_the_adsorbate's_atoms": 0.06, "at_its_closest_bonds_before_and_after": {"surface H (which had bonds to 1 O)": [0.62, 0.62], "adsorbate Br (which had bonds to 1 Ti)": [-0.47, -0.5]}}, "dipole_of_the_free_adsorbate_debye": 0.0, "shift_of_the_vacuum_level_on_adsorption_eV": -0.05, "vibrations": {"about": "Harmonic and unscaled. The slab is fixed. Modes against the surface are rough, and those under 100 cm⁻¹ aren't listed.", "free_per_cm": [396, 395, 395, 232], "adsorbed_per_cm": [406, 397, 374, 232], "change_of_zero_point_energy_on_adsorption_eV": 0.01}, "other_relaxed_structures": [{"binding": "Its Ti is bonded to 1 O of the surface. It accepts 2 hydrogen bonds.", "closest_bonds": ["adsorbate Ti (which had bonds to 4 Br) to surface O (which had bonds to 1 H and 1 Si), 2.26 Å"], "energy_from_the_same_zero_eV": -0.68}], "structure": {"about": "In Å, from the slab's nearest atom, with z along the outward normal.", "cell_ang": [[12.048, 0.0, 0.0], [-0.184, 12.041, 0.0], [0.0, 0.0, 32.0]], "adsorbate": ["Ti 3.63 -0.38 0.43", "Br 4.90 0.04 -1.46", "Br 2.86 1.62 1.32", "Br 1.79 -1.71 -0.18", "Br 4.87 -1.51 2.01"], "nearest_atoms_of_the_slab": ["H 0.00 0.00 0.00", "O 7.34 -2.04 -2.45", "O 7.64 -2.05 0.20", "H -0.97 -3.49 0.56", "O -0.68 -4.07 -0.15", "O -0.77 0.57 -0.11", "H 7.80 -1.09 0.07", "O 0.31 3.01 -0.57", "O 1.88 -0.21 -3.34", "O 7.28 2.64 -0.60", "O 8.11 1.26 -2.79", "O 2.15 2.36 -2.23", "O 4.31 2.24 -4.38", "O 2.15 -2.87 -3.74", "O 8.52 0.36 -0.31", "Si 1.37 3.66 -1.61", "Si 8.40 1.69 -1.24"]}}, "orbital_levels_from_the_vacuum_eV": {"about": "A thin slab's edges differ from a thick crystal's, and may be those of either face. An empty level within 1.2 eV of the vacuum is left out.", "r²SCAN+rVV10": {"clean_slab_over_the_whole_zone": {"highest_filled": -8.15, "lowest_empty": -1.94}, "free_adsorbate": {"highest_filled": -7.85, "lowest_empty": -4.44}, "with_the_adsorbate_on_the_mesh": {"highest_filled": -7.82, "lowest_empty": -4.57, "shares_of_those_on_the_adsorbate": [0.89, 0.98]}}, "HSE06": {"clean_slab_over_the_whole_zone": {"highest_filled": -9.09, "lowest_empty": -1.75}, "free_adsorbate": {"highest_filled": -8.35, "lowest_empty": -4.05}, "with_the_adsorbate_on_the_mesh": {"highest_filled": -8.32, "lowest_empty": -4.14, "shares_of_those_on_the_adsorbate": [0.94, 0.98]}}}, "runs_below": "They are those on the slab with its adsorbate, and any that ran out of memory. The references' had like inputs, and are left out with their warnings. The first steps were stopped after six on purpose, which the DFT code can call a failure.", "run_times": ["relaxations with a learned potential, and not DFT (106 atoms): 31 s on one shared H100.", "search for poses with the learned potential PET-MAD-S 1.6.0 and D3 (106 atoms): 686 s on 16 vCPUs (Intel Xeon).", "r²SCAN+rVV10 first steps from several poses in the DFT code, 3 runs (106 atoms): 120 to 400 s each on 8 vCPUs (AMD EPYC).", "r²SCAN+rVV10 relaxation, 3 runs (106 atoms): 30 to 57 s each on 8 vCPUs (AMD EPYC).", "r²SCAN+rVV10 forces at displaced structures, for vibrations, in the DFT code (106 atoms): 610 s on 8 vCPUs (AMD EPYC).", "r²SCAN+rVV10 single point, 3 runs (106 atoms): 105 to 190 s each on 8 vCPUs (AMD EPYC).", "rev-vdW-DF2 and RPBE single points (106 atoms): 31 s on 8 vCPUs (AMD EPYC).", "HSE06 single point (106 atoms): 12 s on one H200.", "ωB97M-V single point (106 atoms): 18 s on one H200."]}